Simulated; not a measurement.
{"formula": "Mn3Ge", "space_group": "P6_3/mmc", "property": "dilute substitutional solute", "of": {"solute": "Ga"}, "method": {"name": "r²SCAN supercell, relaxed in a fixed cell and corrected for its strain", "program": "dft", "known_error": "In pure non-magnetic metals, plain r²SCAN missed 22 measured heats of solution by 0.13 eV on average and up to 0.5, 32 changes of volume by 0.6 Å³ and up to 3.8, with transition metals' the worst, and 18 bindings with a vacancy by 0.07 eV and up to 0.2, and all three heats at saturation were 0.3 to 0.7 eV too high; no compound was checked; no magnet was checked in this functional."}, "notes": ["One atom of Ga took the place of one of Ge or Mn in a ferrimagnetic supercell of 64 atoms that repeats every 10.3 Å, and the atoms were relaxed in the fixed cell. Each of three unlike sites was calculated.", "No site between the atoms was calculated. Each relaxation kept its starting symmetry, so a lower form with less would have been missed. Zero-point motion and the entropy of vibrations are left out.", "The remaining notes are on the crystal's structure and ground state.", "A real form can lie above another if it is made at high pressure or temperature. DFT can also misrank two forms, as r²SCAN puts rutile above anatase, and hcp Co above bcc.", "r²SCAN can give a metal moments that are too large, or that the real one lacks, and can choose the wrong order.", "r²SCAN's large moments on Mn made several metals' volumes over 5% too large in our tests."], "caution": "The crystal's structure or ground state is in some doubt; see the notes after the results.", "values": {"replaces": "Ge", "heat_of_solution_from_its_element_eV": -0.62, "chemical_potential_of_the_replaced_atom_for_that_heat_from_its_element_eV": -0.48, "heat_of_solution_at_saturation_eV": -0.07, "change_of_volume_Å3_per_solute_atom": 1.0}, "structure": {"cell": {"a": 5.35, "c": 4.41}, "sites": [["Mn", "6h", 0.8339, 0.6678, 0.25], ["Ge", "2c", "1/3", "2/3", 0.25]], "relaxed_in": "r²SCAN", "starting_structure": "a calculated one from the Materials Project"}, "ground_state": {"method": "r²SCAN", "program": "dft", "energy_above_hull_meV_per_atom": 36, "magnetic_order": "ferrimagnetic"}, "notes_on_the_results": {"notes": ["Its heat of solution on Ge is −0.62 eV, counted from α-Ga (space group Cmce), so dissolving it gives off heat. That is for the growth of the host that favours the solute most, with a chemical potential, counted from the element at 0 K, of −0.48 eV for Ge, in equilibrium with solid Mn₄Ge from our own calculations. It would be 0.32 eV on Mn and 0.39 eV on Mn, in the growth that favours each. At saturation the heat on Ge is −0.07 eV, with chemical potentials, counted from the elements at 0 K, of −0.55 eV for Ga and −0.48 eV for Ge, in equilibrium with solid Mn₃Ga from the Materials Project. With little or no cost even then, it may dissolve far beyond the dilute limit, or form a compound that isn't listed. The host lies 36 meV per atom above its competing phases, which set the chemical potentials. Its own atoms' are on average that much higher, and one element's may be several times that, which would shift the heats.", "Relaxing moves the nearest atoms: 12 Mn by under 0.01 Å on average. By the cell's stress and the host's bulk modulus, each atom of Ga would swell the crystal by 1.0 Å³, or 8% of a mean atom's volume. The Ga has next to no moment. It changes the crystal's net moment by +0.25 μB.", "The remaining notes are on the crystal's structure and ground state.", "Another structure of this formula, one from our own calculations in space group I4/mmm, lies 29 meV per atom below the crystal.", "A non-collinear magnetic order, of which none was calculated, is likely to be lower.", "In its magnetic order, a distortion strains the crystal by up to 0.6% and shifts atoms by up to 0.06 Å, which is averaged out in the structure that is given."]}, "run_times": {"this_property": ["Choice of a supercell: 2 s on 16 vCPUs (Intel Xeon).", "r²SCAN single point (8 atoms, 1,536 k-points, spin-polarised): 42 s on 4 vCPUs (Intel Xeon 6975P-C).", "r²SCAN single point, 4 runs (spin-polarised): from 21 s (8 atoms, 1,536 k-points) to 8.6 min (64 atoms, 192 k-points) on 16 vCPUs (AMD EPYC), summing to 17 min.", "r²SCAN single point (64 atoms, 192 k-points, spin-polarised): 6.6 min on 32 vCPUs (AMD EPYC).", "r²SCAN relaxation in a fixed cell, 6 runs (64 atoms, 3×3×3 k-mesh, spin-polarised): from 2.3 min (4 steps) to 3.9 min (5 steps) on 16 vCPUs (AMD EPYC), summing to 18 min.", "Together these used 13 vCPU-hours.", "Its runs, timed or not, include those on the perfect crystal, but not any shared ones behind its elements' energies and its competing phases."]}}